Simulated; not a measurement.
{"formula": "Te4O9", "space_group": "R-3", "property": "Seebeck coefficient against doping and temperature", "of": {"carriers": "electrons"}, "method": {"name": "Boltzmann equation at a constant relaxation time, on HSE06's bands with spin–orbit coupling, as our own script fitted them to its levels and r²SCAN's", "program": "The DFT code and BoltzTraP2 26.3.1"}, "notes": ["BoltzTraP2 interpolated the bands from 116 k-points that symmetry leaves distinct, and misses further points near the edges by about 2 meV.", "Each mass is that of one parabolic band with as many electrons and the same conductivity or Seebeck coefficient.", "The values without an axis are for grains of all orientations side by side.", "While one sign of carrier conducts, the coefficient depends on how the relaxation time changes with energy, and not on its length. The second set of values has scattering in proportion to the density of states, which in doped crystals missed measurements by more, nearly always falling short, and sometimes had the wrong sign.", "The highest power factor is sought among the dopings of 10¹⁷ to 10²¹ per cm³ that give the coefficient the carriers' own sign, and leave the Fermi level within 0.5 eV of the gap.", "Doping only moves the Fermi level in the static crystal's bands, which is crude at 10²¹ per cm³. Phonon drag and polarons are left out, and whether the crystal can be so doped or so heated isn't calculated.", "The remaining notes are on the crystal's structure and ground state.", "The gap in r²SCAN+rVV10 is typically 20 to 30% too narrow, by our tests."], "caution": "Some of these results are doubtful; see the notes after them.", "values": {"net_doping_per_cm3": [1e+18, 1e+19, 1e+20, 1e+21], "seebeck_coefficient_microvolt_per_K": {"300 K": [-508, -312, -133, -36], "600 K": [-598, -400, -210, -61], "900 K": [-648, -450, -255, -81]}, "seebeck_coefficient_with_scattering_by_density_of_states_microvolt_per_K": {"300 K": [-456, -263, -96, -13], "600 K": [-545, -348, -160, -20], "900 K": [-593, -395, -202, -34]}, "seebeck_coefficient_by_axis_microvolt_per_K": {"a": {"300 K": [-507, -311, -133, -35], "600 K": [-596, -398, -208, -57], "900 K": [-645, -447, -252, -76]}, "c": {"300 K": [-510, -314, -136, -41], "600 K": [-604, -407, -217, -75], "900 K": [-660, -462, -268, -100]}}, "conductivity_over_relaxation_time_1e18_per_ohm_m_s": {"300 K": [0.027, 0.27, 2.6, 21], "600 K": [0.025, 0.25, 2.4, 20], "900 K": [0.023, 0.23, 2.2, 18]}, "conductivity_over_relaxation_time_by_axis_1e18_per_ohm_m_s": {"a": {"300 K": [0.033, 0.33, 3.2, 26], "600 K": [0.031, 0.31, 3.0, 24], "900 K": [0.028, 0.28, 2.7, 21]}, "c": {"300 K": [0.013, 0.13, 1.3, 12], "600 K": [0.013, 0.13, 1.3, 12], "900 K": [0.013, 0.13, 1.2, 11]}}, "fermi_level_above_the_conduction_band_bottom_eV": {"300 K": [-0.09, -0.02, 0.06, 0.29], "600 K": [-0.23, -0.11, 0.03, 0.28], "900 K": [-0.4, -0.22, -0.03, 0.25]}, "conductivity_mass_in_electron_masses": {"300 K": [1.1, 1.1, 1.1, 1.3], "600 K": [1.1, 1.1, 1.2, 1.4], "900 K": [1.2, 1.2, 1.3, 1.6]}, "seebeck_mass_in_electron_masses": {"300 K": [1.1, 1.1, 1.1, 1.2], "600 K": [1.1, 1.1, 1.1, 1.0], "900 K": [1.1, 1.1, 1.1, 0.94]}, "highest_power_factor_over_relaxation_time_1e10_W_per_m_K2_s": {"300 K": 4.6, "600 K": 12, "900 K": 18}, "doping_at_that_power_factor_per_cm3": {"300 K": 9e+19, "600 K": 2e+20, "900 K": 3e+20}, "seebeck_coefficient_at_that_power_factor_microvolt_per_K": {"300 K": -138, "600 K": -145, "900 K": -164}, "gap_of_these_bands_eV": 3.56}, "structure": {"cell": {"a": 9.327, "c": 14.464}, "sites": [["Te", "6c", 0, 0, 0.1817], ["Te", "18f", 0.0214, 0.2847, 0.5808], ["O", "18f", 0.0187, 0.1735, 0.2593], ["O", "18f", 0.0303, 0.7713, 0.5461], ["O", "18f", 0.0328, 0.1795, 0.9004]], "relaxed_in": "r²SCAN+rVV10", "starting_structure": "a measured one from the Crystallography Open Database"}, "ground_state": {"method": "r²SCAN+rVV10", "program": "dft", "energy_above_hull_meV_per_atom": 0, "magnetic_order": "none"}, "notes_on_the_results": {"notes": ["The bands are r²SCAN's, corrected by a fit to HSE06's own levels at 36 k-points. Near the edges the fit misses a point that is left out of it by about 5 meV, on average.", "The bands have a gap of 3.56 eV, against a gap of 2.82 eV in r²SCAN with spin–orbit coupling.", "Within 0.3 eV of their bottom, the conduction bands have minima at the zone-boundary point k = (0, 0, 1.5) (one valley). Here k is in the reciprocal axes of the conventional cell. Valleys with a barrier of under 15 meV between them count as one."], "on_the_method": {"known_error": "In our only tests with gaps over 1 eV in r²SCAN, on three oxides and TiCoSb, whose gaps reach 2.2 eV, it fell short of all 14 measured coefficients, typically by a third."}}, "run_times": {"this_property": ["r²SCAN single point (26 atoms, 32 k-points): 13 s on 4 vCPUs (AMD EPYC).", "r²SCAN single point (26 atoms, 5×5×5 k-mesh): 9 s on 16 vCPUs (AMD EPYC).", "r²SCAN single point with band energies, 3 runs (26 atoms, 32 k-points): from 9 s (bands at 25 k-points) to 11 s (bands at 48 k-points) on 16 vCPUs (AMD EPYC), summing to 29 s.", "r²SCAN+SOC single point with band energies, 5 runs (26 atoms, 32 k-points): from 18 s (bands at 6 k-points) to 57 s (bands at 60 k-points) on 16 vCPUs (AMD EPYC), summing to 2.9 min.", "Gaussian-process model of a hybrid's correction to the bands, 3 runs: 2 s each on 4 vCPUs (AMD EPYC), summing to 6 s.", "HSE06+SOC single point with band energies, 5 runs (26 atoms, 3×3×3 k-mesh, bands at 6 k-points, light settings): 2.9 to 4.4 min each on 16 vCPUs (AMD EPYC), summing to 19 min.", "BoltzTraP2, band interpolation and Boltzmann transport (26 atoms, 13 bands, 116 irreducible k-points): 5 s on 4 vCPUs (AMD EPYC).", "BoltzTraP2, band interpolation and search for valleys (26 atoms, 13 bands, 116 irreducible k-points): 3 s on 4 vCPUs (AMD EPYC).", "Together these used 6.0 vCPU-hours."]}}